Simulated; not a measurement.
{"formula": "MnFeAs", "space_group": "P4/nmm", "property": "plasma frequency and Fermi velocity", "method": {"name": "r²SCAN", "program": "The DFT code and BoltzTraP2 26.3.1", "known_error": "In our tests on 28 metals, its plasma frequencies missed the measured ones by 13% in the median and were mostly too high, most of all in the magnets Fe and FeSn, at 1.7 and 2.6 times the measured."}, "notes": ["BoltzTraP2 interpolated the bands from 216 irreducible k-points. The sums over the Fermi surface are at 300 K, without spin–orbit coupling. The plasma frequency is Drude's, unscreened. All electrons are taken to have one mean free path λ, which isn't calculated. Correlations that make electrons heavier are left out.", "These are the figures of the magnetic order that is given, and can change much with that order.", "The remaining notes are on the crystal's structure and ground state.", "r²SCAN puts the magnetic metals Cr, Fe and Co too low in energy beside many of their compounds, so one that has been made can seem unstable, most of all where that element is among its competing phases.", "A non-collinear magnetic order, of which none was calculated, may be lower.", "In square sheets of Fe in tetrahedra, r²SCAN gives moments that are too large, and often a gap. Real crystals with such sheets are mostly metals, with smaller moments or, as in FeSe and LiFeAs, no magnetic order.", "r²SCAN can give a metal moments that are too large, or that the real one lacks, and can choose the wrong order.", "r²SCAN's large moments on Mn made several metals' volumes over 5% too large in our tests."], "caution": "The crystal's structure or ground state is in some doubt; see the notes after the results.", "values": {"plasma_frequency_eV": 2.52, "rms_fermi_velocity_1e5_m_per_s": 3.2, "resistivity_times_mean_free_path_1e-16_ohm_m2": 30.2, "lowest_plasma_frequency_eV": 1.58, "highest_plasma_frequency_eV": 2.87, "resistivity_times_mean_free_path_along_best_axis_1e-16_ohm_m2": 25.9, "resistivity_times_mean_free_path_along_worst_axis_1e-16_ohm_m2": 45.6, "spin_polarisation_of_current_percent": 42}, "structure": {"origin_choice": 2, "cell": {"a": 3.693, "c": 6.436}, "sites": [["Mn", "2c", 0.25, 0.25, 0.3436], ["Fe", "2a", 0.75, 0.25, 0], ["As", "2c", 0.25, 0.25, 0.7325]], "relaxed_in": "r²SCAN", "starting_structure": "a calculated one from the Materials Project"}, "ground_state": {"method": "r²SCAN", "program": "dft", "energy_above_hull_meV_per_atom": 4, "magnetic_order": "ferrimagnetic", "kind_of_order_is_decided_in_this_method": false}, "notes_on_the_results": {"notes": ["The plasma frequency is 2.87 eV in the ab plane and 1.58 along c, with a root mean square of 2.52.", "The resistivity times λ is 25.9 × 10⁻¹⁶ Ω m² in the ab plane and 45.6 along c, with a harmonic mean of 30.2.", "The mean plasma frequency is 2.12 eV for the majority spin and 1.36 eV for the minority spin, which add in squares. In these sums the two spins have 0.08 and 0.27 states per eV and atom, with root-mean-square velocities of 5.77 and 1.95 × 10⁵ m/s. With one relaxation time, the current's spin polarisation is 42%, in favour of the majority spin.", "The remaining notes are on the crystal's structure and ground state.", "The magnetic order is undecided, since the lowest states are too close to rank with confidence.", "In its magnetic order, a distortion shifts atoms by up to 0.02 Å, which is averaged out in the structure that is given."]}, "run_times": {"this_property": ["r²SCAN single point with band energies (6 atoms, 1,024 k-points, bands at 90 k-points, spin-polarised): 85 s on 4 vCPUs (AMD EPYC).", "r²SCAN single point with band energies, 2 runs (6 atoms, 1,024 k-points, spin-polarised): 30 s (bands at 216 k-points) and 44 s (bands at 320 k-points) on 16 vCPUs.", "BoltzTraP2, band interpolation and Boltzmann transport, 2 runs (6 atoms, 6 bands): 8 s (90 irreducible k-points) and 8 s (216 irreducible k-points) on 4 vCPUs (AMD EPYC).", "Together these used 26 vCPU-minutes."]}}